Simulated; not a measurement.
{"formula": "CsMgPO4", "space_group": "Pnma", "property": "electric field gradients and quadrupole couplings", "method": {"name": "r²SCAN", "program": "dft", "known_error": "In our tests on 74 crystals, 83 quadrupole couplings of various elements lay typically 10% from the measured ones, and within 25% four times in five, though small ones can be far off."}, "notes": ["The gradients are for atoms at rest. Vzz is the tensor's principal value of largest size. A coupling is the size of eQVzz/h, for the isotope's tabulated quadrupole moment Q (Stone, IAEA, INDC(NDS)-0833, 2021). A site's number counts its element's sites in the structure's order.", "The remaining notes are on the crystal's structure and ground state.", "The gap in r²SCAN is typically 20 to 30% too narrow, by our tests."], "structure": {"cell": {"a": 8.836, "b": 5.553, "c": 9.781}, "sites": [["Cs", "4c", 0.0005, 0.25, 0.2045], ["Mg", "4c", 0.1805, 0.25, 0.5816], ["P", "4c", 0.2923, 0.25, 0.918], ["O", "4c", 0.2366, 0.25, 0.7697], ["O", "4c", 0.4652, 0.25, 0.9213], ["O", "8d", 0.2306, 0.0247, 0.9915]], "relaxed_in": "r²SCAN", "starting_structure": "a measured one from the Crystallography Open Database"}, "values": {"sites": {"Cs": {"Vzz_1e21_V_per_m2": 2.46, "asymmetry": 0.26, "isotope": "133Cs", "quadrupole_coupling_size_MHz": 0.204, "highest_NQR_line_MHz": 0.044}, "Mg": {"Vzz_1e21_V_per_m2": -0.41, "asymmetry": 0.63, "Vzz_axis": "at 52° to its shortest bond (to O)", "isotope": "25Mg", "quadrupole_coupling_size_MHz": 1.96, "highest_NQR_line_MHz": 0.551}, "P": {"Vzz_1e21_V_per_m2": 0.132, "asymmetry": 0.48}, "O1": {"Vzz_1e21_V_per_m2": 8.83, "asymmetry": 0.08, "isotope": "17O", "quadrupole_coupling_size_MHz": 5.47, "highest_NQR_line_MHz": 1.64}, "O2": {"Vzz_1e21_V_per_m2": 8.94, "asymmetry": 0.01, "isotope": "17O", "quadrupole_coupling_size_MHz": 5.53, "highest_NQR_line_MHz": 1.66}, "O3": {"Vzz_1e21_V_per_m2": 8.52, "asymmetry": 0.04, "isotope": "17O", "quadrupole_coupling_size_MHz": 5.27, "highest_NQR_line_MHz": 1.58}}}, "ground_state": {"method": "r²SCAN", "program": "dft", "energy_above_hull_meV_per_atom": 0, "magnetic_order": "none"}, "run_times": {"this_property": ["r²SCAN single point with electric field gradients (28 atoms, 90 k-points): 11 s on 16 vCPUs (AMD EPYC)."]}}